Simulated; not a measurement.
{"material": "amorphous Sn₄₀Ga₃₆Zn₂₄ oxide", "family": "amorphous oxide semiconductors", "design": {"base": "Sn", "second": "Ga", "second_percent": 36, "third": "Zn", "third_percent": 24, "fourth": null, "fourth_percent": 0}, "nominal_atomic_percent": {"Ga": 13.95, "O": 61.24, "Sn": 15.5, "Zn": 9.3}, "method": "One cell of this glass, which learned potentials quenched from the melt and DFT then relaxed. One cell's values scatter about the glass's. Springs kept the hot anions from pairing. So fast a quench leaves more disorder than a real glass has, and the composition may really crystallise or unmix. VASP then calculated the cells in r²SCAN+rVV10 at one k-point, without spin. A cell counts as relaxed if no force is over 0.15 eV/Å. A learned potential proposes how the ions follow a strain or a field, and directions in which it slides are pinned. That can leave one cell's modulus a fifth too high. The moduli are Voigt's averages, an upper bound. Neighbours are counted within 1.32 times the cation's usual distance to its three nearest anions, and their means are over the cations. The mean bond length averages each kind of bond's median. The formation energy is from the elements' crystals and molecules, whose runs had their own cutoff and k-meshes, with no correction. The electrons' responses are plain r²SCAN's. ε∞ is from our DFT code, by perturbation theory on a 3×3×3 mesh, with the cells as VASP had relaxed them. The ions' part of κ is VASP's, with Born charges from a finite field at one k-point. The spectrum is VASP's, of independent electrons on a 3×3×3 mesh, with the empty bands raised by HSE06's shift. Tauc's line is fitted where α is 30,000 to 200,000 per cm, and no gap is given where it ends well below the cells' lowest transitions. The index is at 633 nm, from our DFT code's ε∞, with that spectrum's dispersion.", "check_against_measurements": {"summary": "Against measurements on dense films and bulk glasses of oxides and oxynitrides, this method's mean error, and its root-mean-square error in a change, were: density 1% low and 5% (45 cases); Young's modulus 18% low and 21% (29 cases); index 1% high and 3% (34 cases); dielectric constant κ 3% low and 37% (76 cases); Tauc gap 13% low and 23% (31 cases, and 1 with no value). Over amorphous materials of all sorts, they were 1% high and 2% for 50 bond lengths, and 1% high and 13% for 53 coordination numbers. No formation energy or thermal conductivity was compared. Those cases had ε∞ from VASP's finite field at one k-point, so the index and κ with our DFT code's ε∞ haven't been compared with measurements.", "properties": {"density": {"bar": "met", "least_change_taken_as_resolved": "12%"}, "Young's modulus": {"bar": "missed, with an error in a change of 21% (23% among films), against a bar of 11% and 64% for predicting no change", "least_change_taken_as_resolved": "26%"}, "refractive index": {"bar": "missed, with an error in a change of 4.1% among films, against a bar of 3.5% and 19% for predicting no change", "least_change_taken_as_resolved": "7%"}, "dielectric constant κ": {"bar": "missed, with an error in a change of 37% (45% among films), against a bar of 15% and 90% for predicting no change", "least_change_taken_as_resolved": "57%"}, "mean bond length": {"bar": "missed, with an error in a change of 2.7% among films, against a bar of 2% and 22% for predicting no change", "least_change_taken_as_resolved": "4%"}, "mean coordination number": {"bar": "missed, with an error in a change of 13% (15% among films), against a bar of 10% and 69% for predicting no change", "least_change_taken_as_resolved": "17%"}}}, "atoms_in_the_cell": {"Ga": 14, "O": 60, "Sn": 15, "Zn": 9}, "density_g_per_cm3": 5.848, "youngs_modulus_gpa": 110.59, "mean_coordination": 5.053, "mean_bond_length_angstrom": 1.99, "formation_energy_ev_per_atom": -1.787, "static_dielectric_constant": 12.689, "refractive_index": 2.04, "bulk_modulus_gpa": 102.367, "shear_modulus_gpa": 41.892, "electronic_dielectric_constant": 3.984, "hse06_gap_between_levels_at_gamma_ev": 2.559, "failures": [], "structure_from_the_learned_potential": {"cubic_cell_side_angstrom": 10.746, "positions_angstrom": {"Ga": [[4.568, 0.099, 6.166], [0.684, 10.218, 10.269], [0.195, 8.195, 2.817], [3.24, 7.088, 2.745], [1.326, 2.227, 8.564], [8.141, 4.696, 6.24], [9.229, 6.063, 3.324], [1.985, 9.759, 7.801], [10.573, 7.147, 5.941], [2.981, 8.33, 10.564], [3.948, 3.301, 9.924], [7.511, 0.747, 9.463], [9.088, 9.622, 7.72], [9.209, 10.513, 4.335]], "O": [[9.783, 7.591, 4.288], [2.873, 4.454, 0.219], [0.142, 5.937, 9.899], [3.018, 6.046, 7.304], [2.507, 5.269, 2.714], [4.041, 6.628, 4.509], [6.804, 6.198, 9.937], [6.45, 8.144, 4.297], [10.692, 3.046, 9.597], [1.205, 3.178, 4.611], [2.59, 10.032, 0.369], [2.902, 0.859, 5.533], [10.625, 9.344, 1.395], [3.765, 10.15, 7.761], [0.231, 10.084, 4.063], [4.152, 9.338, 5.096], [3.649, 2.539, 2.362], [3.974, 1.524, 10.558], [8.502, 0.718, 7.92], [3.65, 3.582, 5.619], [8.337, 9.973, 5.894], [7.58, 6.097, 2.634], [8.153, 3.551, 0.558], [9.192, 4.556, 4.439], [1.211, 6.174, 5.264], [3.057, 2.687, 8.416], [7.218, 8.525, 0.48], [5.55, 1.317, 7.187], [2.262, 7.157, 1.002], [5.144, 4.31, 8.596], [0.78, 3.673, 7.326], [5.424, 3.847, 0.467], [8.471, 0.824, 0.273], [6.15, 10.263, 9.384], [0.073, 3.796, 1.785], [1.634, 8.635, 9.262], [7.767, 8.316, 7.955], [0.98, 0.416, 8.441], [7.042, 3.198, 6.106], [9.148, 1.577, 5.01], [6.034, 0.422, 4.877], [4.927, 6.496, 2.022], [2.38, 0.536, 3.002], [6.486, 2.225, 9.615], [9.662, 5.746, 6.858], [10.422, 8.377, 7.287], [8.293, 4.188, 8.244], [4.508, 7.637, 9.883], [9.794, 1.544, 2.514], [5.457, 4.281, 3.508], [1.962, 8.261, 3.396], [9.779, 9.472, 9.599], [4.437, 9.391, 2.352], [5.837, 0.788, 1.982], [8.15, 10.0, 2.928], [10.542, 6.495, 2.079], [1.934, 8.76, 6.231], [0.646, 1.099, 0.393], [7.03, 6.015, 5.68], [5.306, 7.608, 7.336]], "Sn": [[10.148, 2.97, 3.797], [2.958, 2.326, 4.168], [7.457, 1.226, 6.196], [1.207, 5.377, 1.067], [2.242, 9.888, 4.513], [3.876, 0.445, 1.477], [9.827, 2.377, 0.592], [10.2, 4.68, 8.51], [6.167, 9.874, 3.275], [6.388, 8.281, 9.391], [3.69, 7.63, 6.174], [6.921, 4.201, 9.739], [2.052, 4.667, 6.125], [5.998, 6.144, 3.937], [4.233, 4.471, 1.949]], "Zn": [[6.743, 6.766, 1.069], [6.668, 2.19, 1.023], [0.578, 0.294, 2.189], [10.591, 7.721, 9.199], [5.158, 3.263, 6.896], [7.01, 7.97, 6.186], [4.529, 6.138, 8.598], [4.623, 0.689, 8.962], [8.69, 9.685, 0.95]]}}, "structure_relaxed_by_dft": {"cubic_cell_side_angstrom": 10.693, "positions_angstrom": {"Ga": [[4.487, 0.1, 6.127], [0.719, 10.191, 10.223], [0.19, 8.151, 2.78], [3.263, 7.057, 2.741], [1.343, 2.201, 8.457], [8.131, 4.689, 6.267], [9.23, 6.055, 3.442], [1.671, 9.519, 7.654], [10.679, 7.272, 5.94], [2.939, 8.253, 10.492], [3.987, 3.235, 9.867], [7.341, 0.745, 9.385], [9.04, 9.662, 7.738], [9.139, 10.402, 4.35]], "O": [[9.741, 7.658, 4.32], [2.867, 4.396, 0.192], [0.119, 5.908, 9.936], [2.947, 6.09, 7.227], [2.538, 5.207, 2.737], [4.031, 6.577, 4.549], [6.872, 6.188, 9.923], [6.408, 8.1, 4.292], [10.68, 3.045, 9.516], [1.196, 3.126, 4.557], [2.586, 9.98, 0.314], [2.839, 0.855, 5.495], [10.577, 9.315, 1.38], [3.548, 9.915, 7.617], [0.24, 10.095, 4.071], [4.141, 9.313, 5.01], [3.661, 2.515, 2.331], [4.031, 1.464, 10.505], [8.418, 0.769, 7.882], [3.641, 3.572, 5.578], [8.221, 9.883, 5.894], [7.597, 6.046, 2.685], [8.142, 3.578, 0.52], [9.176, 4.519, 4.538], [1.073, 6.077, 5.053], [3.125, 2.511, 8.357], [7.143, 8.53, 0.484], [5.47, 1.252, 7.178], [2.268, 7.077, 1.008], [5.098, 4.331, 8.558], [0.882, 3.719, 7.276], [5.44, 3.818, 0.47], [8.36, 0.86, 0.234], [6.02, 10.167, 9.248], [0.075, 3.754, 1.799], [1.551, 8.507, 9.244], [7.853, 8.237, 7.979], [0.945, 0.395, 8.385], [6.969, 3.201, 6.125], [9.088, 1.542, 5.009], [5.969, 0.451, 4.818], [4.951, 6.456, 2.037], [2.375, 0.53, 2.953], [6.419, 2.284, 9.488], [9.712, 5.926, 6.932], [10.522, 8.634, 7.239], [8.325, 4.21, 8.172], [4.479, 7.559, 9.838], [9.648, 1.55, 2.475], [5.462, 4.226, 3.515], [1.963, 8.241, 3.31], [9.697, 9.47, 9.615], [4.412, 9.3, 2.309], [5.822, 0.762, 1.967], [8.12, 9.912, 2.905], [10.493, 6.433, 2.121], [1.9, 8.536, 6.035], [0.654, 1.124, 0.412], [7.062, 6.023, 5.678], [5.386, 7.575, 7.344]], "Sn": [[10.069, 2.934, 3.786], [2.962, 2.318, 4.13], [7.367, 1.236, 6.15], [1.216, 5.313, 1.101], [2.232, 9.832, 4.447], [3.864, 0.418, 1.466], [9.773, 2.383, 0.554], [10.24, 4.709, 8.456], [6.136, 9.805, 3.244], [6.365, 8.19, 9.318], [3.783, 7.676, 6.188], [6.915, 4.216, 9.665], [2.062, 4.718, 5.967], [5.991, 6.093, 3.957], [4.255, 4.44, 1.937]], "Zn": [[6.805, 6.756, 1.117], [6.664, 2.169, 1.008], [0.525, 0.328, 2.206], [10.403, 7.692, 9.351], [5.083, 3.213, 6.915], [7.117, 7.974, 6.152], [4.383, 6.091, 8.582], [4.346, 0.518, 8.871], [8.64, 9.677, 0.914]]}}, "run_times": ["r²SCAN response to a field in our DFT code, 4 runs (98 to 103 atoms): 27 to 35 s each on one H100."]}